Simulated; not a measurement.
{"formula": "La2Si4CN6", "space_group": "Pnma", "property": "Seebeck coefficient against doping and temperature", "of": {"carriers": "holes"}, "method": {"name": "Boltzmann equation at a constant relaxation time, on r²SCAN's bands with spin–orbit coupling", "program": "The DFT code and BoltzTraP2 26.3.1", "known_error": "In our only tests with gaps over 1 eV in r²SCAN, on three oxides and TiCoSb, whose gaps reach 2.2 eV, it fell short of all 14 measured coefficients, typically by a third. Our checks add no k-points between the lines that a note describes, so a value can occasionally be off by several times what they show, above all where many bands cross near an edge, as in a supercell."}, "notes": ["Each mass is that of one parabolic band with as many holes and the same conductivity or Seebeck coefficient.", "The values without an axis are for grains of all orientations side by side.", "While one sign of carrier conducts, the coefficient depends on how the relaxation time changes with energy, and not on its length. The second set of values has scattering in proportion to the density of states, which in doped crystals missed measurements by more, nearly always falling short, and sometimes had the wrong sign.", "The highest power factor is sought among the dopings of 10¹⁷ to 10²¹ per cm³ that give the coefficient the carriers' own sign, and leave the Fermi level within 0.5 eV of the gap.", "Doping only moves the Fermi level in the static crystal's bands, which is crude at 10²¹ per cm³. Phonon drag and polarons are left out, and whether the crystal can be so doped or so heated isn't calculated.", "The remaining notes are on the crystal's structure and ground state.", "The gap in r²SCAN is typically 20 to 30% too narrow, by our tests."], "values": {"net_doping_per_cm3": [1e+18, 1e+19, 1e+20, 1e+21], "seebeck_coefficient_microvolt_per_K": {"300 K": [564, 366, 180, 54], "600 K": [666, 468, 275, 109], "900 K": [731, 533, 337, 157]}, "seebeck_coefficient_with_scattering_by_density_of_states_microvolt_per_K": {"300 K": [510, 312, 121, -20], "600 K": [598, 400, 204, 34], "900 K": [659, 461, 264, 84]}, "seebeck_coefficient_by_axis_microvolt_per_K": {"a": {"300 K": [549, 352, 163, 67], "600 K": [666, 468, 277, 131], "900 K": [742, 544, 349, 176]}, "b": {"300 K": [558, 361, 174, 48], "600 K": [658, 460, 266, 99], "900 K": [718, 520, 323, 141]}, "c": {"300 K": [597, 400, 210, 54], "600 K": [682, 484, 288, 104], "900 K": [740, 542, 345, 162]}}, "conductivity_over_relaxation_time_1e18_per_ohm_m_s": {"300 K": [0.015, 0.15, 1.4, 7.3], "600 K": [0.0089, 0.089, 0.84, 5.6], "900 K": [0.0059, 0.059, 0.57, 4.4]}, "conductivity_over_relaxation_time_by_axis_1e18_per_ohm_m_s": {"a": {"300 K": [0.013, 0.13, 1.1, 5.0], "600 K": [0.0073, 0.072, 0.68, 4.5], "900 K": [0.005, 0.05, 0.48, 3.9]}, "b": {"300 K": [0.022, 0.21, 2.0, 9.5], "600 K": [0.012, 0.12, 1.2, 7.3], "900 K": [0.0079, 0.078, 0.75, 5.6]}, "c": {"300 K": [0.0095, 0.095, 0.97, 7.3], "600 K": [0.0071, 0.071, 0.69, 5.0], "900 K": [0.005, 0.05, 0.48, 3.9]}}, "fermi_level_below_the_valence_band_top_eV": {"300 K": [-0.11, -0.05, 0.02, 0.14], "600 K": [-0.29, -0.17, -0.05, 0.1], "900 K": [-0.5, -0.32, -0.14, 0.06]}, "conductivity_mass_in_electron_masses": {"300 K": [1.9, 1.9, 2.1, 3.9], "600 K": [3.2, 3.2, 3.4, 5.0], "900 K": [4.8, 4.8, 4.9, 6.3]}, "seebeck_mass_in_electron_masses": {"300 K": [1.7, 1.7, 1.7, 1.8], "600 K": [1.9, 1.9, 1.9, 2.0], "900 K": [2.1, 2.1, 2.1, 2.2]}, "highest_power_factor_over_relaxation_time_1e10_W_per_m_K2_s": {"300 K": 4.4, "600 K": 8.1, "900 K": 11}, "doping_at_that_power_factor_per_cm3": {"300 K": 1e+20, "600 K": 4e+20, "900 K": 8e+20}, "seebeck_coefficient_at_that_power_factor_microvolt_per_K": {"300 K": 158, "600 K": 174, "900 K": 176}, "gap_of_these_bands_eV": 2.74}, "structure": {"cell": {"a": 10.179, "b": 6.014, "c": 10.551}, "sites": [["La", "4c", 0.05, 0.25, 0.1047], ["La", "4c", 0.4089, 0.25, 0.0612], ["Si", "4c", 0.0172, 0.25, 0.7399], ["Si", "4c", 0.2972, 0.25, 0.5758], ["Si", "8d", 0.2275, 0.0037, 0.3305], ["C", "4c", 0.2047, 0.25, 0.7369], ["N", "4c", 0.2693, 0.25, 0.2545], ["N", "4c", 0.4648, 0.25, 0.6069], ["N", "8d", 0.0548, 0.5206, 0.3335], ["N", "8d", 0.2225, 0.51, 0.9871]], "relaxed_in": "r²SCAN", "starting_structure": "a calculated one from the Materials Project"}, "ground_state": {"method": "r²SCAN", "program": "dft", "energy_above_hull_meV_per_atom": 0, "magnetic_order": "none"}, "notes_on_the_results": {"notes": ["The bands have a gap of 2.74 eV, against a gap of 2.74 eV without spin–orbit coupling. r²SCAN puts empty f bands too low and filled ones too high, so these results would be unreliable if the narrow f bands of La lay near a band edge, which this calculation doesn't tell.", "Within 0.3 eV of their top, the valence bands have maxima at Γ (one valley), at the zone-boundary point k = (0.5, 0, 0) (one valley, 0.10 eV lower), at the zone-boundary point k = (0, 0.5, 0.5) (one valley, 0.18 eV lower) and at Γ (one valley, 0.26 eV lower). Here k is in the reciprocal axes of the conventional cell. Valleys with a barrier of under 15 meV between them count as one. Where two bands cross, the interpolation can make the crossing look like a valley.", "The sums count the calculated bands' states within 1.2 eV of the band edges, with BoltzTraP2's limit on the Fermi function's argument (fd._FD_XMAX) set to 60. For the second set, our script finds the mean squared velocity at each energy in bins of 0.005 meV, on up to eight randomly shifted k-meshes.", "BoltzTraP2 interpolated the bands from 306 k-points that symmetry leaves distinct, and misses further points near the edges by about 2 meV. The crystal's lattice planes lie up to 10.6 Å apart, so each k-point near a band edge was put on a line of 16 across the zone, at right angles to those planes. As a check, the sums were repeated with lines of half as many, and with a Fourier series that is smoother from one line to the next, each time with other random shifts. That changes the given tables of Seebeck coefficients and conductivities by 2% or less, with a coefficient's size taken as at least 86 μV/K and at most 500."]}, "run_times": {"this_property": ["r²SCAN+SOC single point with band energies, 3 runs (52 atoms, 16 k-points): from 45 s (bands at 18 k-points) to 93 s (bands at 58 k-points) on 16 vCPUs (AMD EPYC), summing to 3.7 min.", "r²SCAN+SOC single point with band energies, 2 runs (52 atoms, 16 k-points, bands at 109 k-points): 4.2 to 4.4 min each on 16 vCPUs (Intel Xeon).", "BoltzTraP2, band interpolation and Boltzmann transport, 3 runs (52 atoms, 36 bands): from 15 s (165 irreducible k-points) to 21 s (306 irreducible k-points) on 4 vCPUs (Intel Xeon), summing to 55 s.", "BoltzTraP2, band interpolation and search for valleys (52 atoms, 36 bands, 94 irreducible k-points): 2 s on 4 vCPUs (AMD EPYC).", "Together these used 3.3 vCPU-hours."]}}